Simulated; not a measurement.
{"formula": "Rb2TlAlAs2", "space_group": "Ibam", "property": "orbital make-up of the electronic states", "method": {"name": "r²SCAN+rVV10, with Löwdin's projections of the states", "program": "our DFT code", "known_error": "In our tests on 61 crystals, our DFT code and VASP agreed within 0.05 eV on a centre and 1 point on a share nine times in ten, but another choice of orbitals often changes a share by 10 to 60% of itself, and typically moves a centre by 0.1 eV, or by 0.3 for an early metal's d and 0.7 for a metal's p."}, "notes": ["Our DFT code projects the states on free atoms' orbitals, made orthogonal by Löwdin's method, and our own script averages over energy, so counts and shares are approximate.", "A shell's centre is the mean energy of the middle 80% of its filled states, over all its element's atoms, and its marks are the means around their 10% and 90% points. Its count includes its share of the bonds, so a formally empty shell has one too.", "Energies are from the valence-band top, and states are counted down to −17 eV. A shell may have gaps between its marks, so its centre is a mean and needn't be a level. Weight in a distant band can pull a mark far out, and the centre too.", "The shares of the highest filled and the lowest empty state are means over any states that are degenerate with them. Those within 0.3 eV can differ, since a flatter band nearby can outweigh that state.", "The rest of the states lies in shells that aren't named, such as most elements' outer s, or in no orbital, as between the atoms. Most metals' empty p shells aren't projected on, so their neighbours' counts and shares take in part of that weight.", "These states are calculated without spin–orbit coupling, which would split Rb 4p and Tl 6p.", "The remaining notes are on the crystal's structure and ground state.", "Without spin–orbit coupling, a narrow gap in r²SCAN+rVV10 of a compound of Sb, Te, Hg or Tl can be too wide as well as too narrow."], "values": {"filled_shells": {"Rb 4p": {"electrons_per_atom": 6.0, "centre_eV": -12.53, "lower_mark_eV": -12.7, "upper_mark_eV": -12.1}, "Tl 6s": {"electrons_per_atom": 1.8, "centre_eV": -5.64, "lower_mark_eV": -7.7, "upper_mark_eV": -1.1}, "Tl 6p": {"electrons_per_atom": 1.4, "centre_eV": null, "lower_mark_eV": null, "upper_mark_eV": -1.2}, "Al 3p": {"electrons_per_atom": 1.8, "centre_eV": null, "lower_mark_eV": null, "upper_mark_eV": -1.6}, "As 4s": {"electrons_per_atom": 1.6, "centre_eV": -10.1, "lower_mark_eV": -11.6, "upper_mark_eV": -5.7}, "As 4p": {"electrons_per_atom": 4.1, "centre_eV": -2.09, "lower_mark_eV": -4.9, "upper_mark_eV": -0.6}}, "shares_within_0.3_eV_of_the_valence_band_top_percent": {"As 4p": 74, "Tl 6s": 12, "Al 3p": 3, "Tl 6p": 2, "As 4s": 1, "the rest": 8}, "shares_within_0.3_eV_of_the_conduction_band_bottom_percent": {"Tl 6p": 52, "As 4p": 12, "As 4s": 7, "Al 3p": 6, "the rest": 23}, "shares_of_the_highest_filled_state_percent": {"As 4p": 77, "Tl 6s": 13, "Al 3p": 3, "As 4s": 1, "the rest": 6}, "shares_of_the_lowest_empty_state_percent": {"Tl 6p": 57, "As 4p": 5, "As 4s": 3, "the rest": 35}}, "structure": {"cell": {"a": 7.435, "b": 15.246, "c": 6.56}, "sites": [["Rb", "8j", 0.237, 0.1738, 0], ["Tl", "4a", 0, 0, 0.25], ["Al", "4b", 0.5, 0, 0.25], ["As", "8j", 0.1752, 0.4064, 0]], "relaxed_in": "r²SCAN+rVV10", "starting_structure": "a calculated one from the Alexandria database"}, "ground_state": {"method": "r²SCAN+rVV10", "program": "our DFT code", "energy_above_hull_meV_per_atom": 73, "magnetic_order": "none"}, "notes_on_the_results": {"notes": ["Part of Tl 6p lies far down, among the s bands, which pull its lower mark down to −11.2 eV, and can pull its centre too, which comes out at −3.75 eV, so neither is given as a value.", "Part of Al 3p lies far down, among the s bands, which pull its lower mark down to −11.0 eV, and can pull its centre too, which comes out at −4.96 eV, so neither is given as a value.", "The highest energy at which Rb 4p holds most of the states is −12.36 eV, with no empty range between that and the next filled states."]}, "run_times": {"this_property": ["Our DFT code, r²SCAN+rVV10 single point with density of states (12 atoms, 5×5×5 k-mesh, 9×9×9 k-mesh for the density of states): 41 s on 16 vCPUs (Intel Xeon)."]}}